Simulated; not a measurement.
{"formula": "SnV6O12", "space_group": "R-3", "property": "Bader charges", "method": {"name": "r²SCAN+U (U = 1 eV on V), with Bader's analysis of the density", "program": "our DFT code", "known_error": "In our tests on over 100 crystals, our DFT code's and VASP's mean charges of an element differed by 0.01 e in the median, and by about 0.3 e at most, in perchlorates, where our DFT code's match a calculation with all the electrons."}, "notes": ["A Bader charge is not an oxidation state: in a salt it's usually smaller, and in an alloy it also counts how the atoms share the space.", "Our own script averages the atoms' charges, and gives any maximum of the density on a bond between two like atoms of a non-metal or metalloid to those atoms.", "Electrons between the atoms, as in an electride, count as an atom's unless the density has a maximum there.", "The values leave out spin–orbit coupling.", "The remaining notes are on the crystal's structure and ground state.", "r²SCAN+U can choose the wrong magnetic order, or give one to a crystal that really has none."], "caution": "The crystal's structure or ground state is in some doubt; see the notes after the results.", "structure": {"cell": {"a": 8.962, "c": 8.237}, "sites": [["Sn", "3a", 0, 0, 0], ["V", "18f", 0.0355, 0.7863, 0.6434], ["O", "18f", 0.0208, 0.8136, 0.8786], ["O", "18f", 0.0293, 0.8186, 0.3866]], "relaxed_in": "r²SCAN+U (U = 1 eV on V)", "starting_structure": "a calculated one from the Alexandria database"}, "values": {"mean_charges_e": {"Sn": 2.62, "V": 2.05, "O": -1.24}, "mean_basin_volumes_Å3": {"Sn": 9.6, "V": 7.7, "O": 11.2}}, "ground_state": {"method": "r²SCAN+U", "program": "our DFT code", "energy_above_hull_meV_per_atom": 61, "magnetic_order": "ferromagnetic", "kind_of_order_is_decided_in_this_method": false}, "notes_on_the_results": {"notes": ["The remaining notes are on the crystal's structure and ground state.", "The search of magnetic orders also led to another form, with space group R-3 and 10.14 Å³ per atom, which is 5 meV per atom lower.", "The magnetic order is undecided, since the lowest states are too close to rank with confidence.", "The crystal comes out as a metal with its U, which suits insulators: a U favours moments, and an order of charges or orbitals that would open a gap can be missed."]}, "run_times": {"this_property": ["Our DFT code, r²SCAN+U single point with Bader charges (19 atoms, 800 k-points, spin-polarised): 81 s on 16 vCPUs (AMD EPYC)."]}}